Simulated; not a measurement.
{"formula": "Li", "space_group": "Im-3m", "property": "the elastic constants, and the bulk, shear and Young's moduli", "method": {"name": "small strains, starting from the crystal as relaxed in optB86b-vdW", "program": "VASP 6.6.1", "run_in": "optB86b-vdW", "as_run": ["VASP strained the relaxed crystal, in optB86b-vdW."], "in_general": "The cell is strained slightly along each independent direction, its atoms are relaxed, and the elastic constants are read from the stresses, in the ground state's own method and magnetic order. The moduli are Hill's means for a dense polycrystal at 0 K. They say how a perfect crystal gives at first, and nothing of when it yields or breaks. Our DFT code, VASP or ABINIT gives the forces and stresses, and our own scripts fit the constants to them. Outside our DFT code they also relax the atoms, and they correct VASP's stress for its cutoff."}, "notes": ["VASP strained the relaxed crystal, in optB86b-vdW."], "caution": "Some of these results are doubtful; see the notes after them.", "values": {"bulk_modulus_in_GPa": 13, "shear_modulus_in_GPa": 4.5, "Young's_modulus_in_GPa": 12}, "structure": {"cell": {"a": 3.442}, "sites": [["Li", "2a", 0, 0, 0]], "relaxed_in": "optB86b-vdW", "starting_structure": "a measured one from the Crystallography Open Database"}, "notes_on_the_results": {"notes": ["Elastic constants in GPa (atoms relaxed under strains of about 2%): C₁₁ = 14.5, C₁₂ = 12.9, C₄₄ = 11.3.", "A polycrystal, by Hill's mean: bulk modulus 13.5 GPa, shear modulus 4.5 GPa, Young's modulus 12.0 GPa, Poisson's ratio 0.35. The crystal is so anisotropic that the mean is only a rough guide, since Reuss's and Voigt's bounds put the shear modulus between 1.8 and 7.1 GPa."]}, "run_times": {"this_calculation": ["The learned potential PET-OMat, finite-difference Hessian to precondition DFT's relaxation, 2 runs (1 atom): 1 s each on 4 vCPUs (AMD EPYC).", "VASP, optB86b-vdW relaxation in a fixed cell for the elastic constants, 2 runs (1 atom, 27×27×27 k-mesh, 1 step): 79 to 83 s each on 4 vCPUs (AMD EPYC).", "Together these used 11 vCPU-minutes."]}}